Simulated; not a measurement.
{"formula": "Sc2Pd2Si3", "space_group": "Cmcm", "property": "orbital make-up of the electronic states", "method": {"name": "r²SCAN, with Löwdin's projections of the states", "program": "our DFT code", "known_error": "In our tests on 61 crystals, our DFT code and VASP agreed within 0.05 eV on a centre and 1 point on a share nine times in ten, but another choice of orbitals often changes a share by 10 to 60% of itself, and typically moves a centre by 0.1 eV, or by 0.3 for an early metal's d and 0.7 for a metal's p."}, "notes": ["Our DFT code projects the states on free atoms' orbitals, made orthogonal by Löwdin's method, and our own script averages over energy, so counts and shares are approximate.", "A shell's centre is the mean energy of the middle 80% of its filled states, over all its element's atoms, and its marks are the means around their 10% and 90% points. Its count includes its share of the bonds, so a formally empty shell has one too.", "Energies are from the Fermi level, and states are counted down to −12 eV, or −17 for Sc 3d and Si 3p. A shell may have gaps between its marks, so its centre is a mean and needn't be a level. Weight in a distant band can pull a mark far out, and the centre too.", "Densities of states are of both spins, and are converged to about 5%, except beside narrow peaks and in dips. Those at the Fermi level are averaged over about 0.1 eV, so beside a steep edge they take in its tail.", "The rest of the states lies in shells that aren't named, such as most elements' outer s, or in no orbital, as between the atoms. Most metals' empty p shells aren't projected on, so their neighbours' counts and shares take in part of that weight.", "The d shell of Sc is wide enough to take in part of the neighbours' states, so its weight in the filled states and at the Fermi level can be too high."], "values": {"filled_shells": {"Sc 3d": {"electrons_per_atom": 1.9, "centre_eV": -2.23, "lower_mark_eV": -6.7, "upper_mark_eV": -0.3}, "Pd 4d": {"electrons_per_atom": 9.2, "centre_eV": -4.24, "lower_mark_eV": -6.0, "upper_mark_eV": -2.3}, "Si 3p": {"electrons_per_atom": 3.1, "centre_eV": -3.84, "lower_mark_eV": -7.2, "upper_mark_eV": -1.0}}, "states_at_the_fermi_level_per_eV_per_atom": 0.48, "mean_states_per_eV_per_atom_in_ranges_from_the_fermi_level": {"−1.5 to 0 eV": 0.41, "−0.3 to 0 eV": 0.42, "0 to 0.3 eV": 0.5, "0 to 1.5 eV": 0.42}, "shares_at_the_fermi_level_percent": {"Sc 3d": 43, "Si 3p": 29, "Pd 4d": 19, "the rest": 9}, "states_at_the_fermi_level_per_eV_per_atom_of_its_element": {"Sc 3d": 0.72, "Pd 4d": 0.32, "Si 3p": 0.32}}, "structure": {"cell": {"a": 3.96, "b": 17.057, "c": 6.791}, "sites": [["Sc", "4c", 0, 0.0524, 0.25], ["Sc", "4c", 0, 0.8477, 0.25], ["Pd", "8f", 0, 0.3085, 0.5475], ["Si", "4c", 0, 0.2253, 0.25], ["Si", "8f", 0, 0.4397, 0.0738]], "relaxed_in": "r²SCAN", "starting_structure": "a calculated one from the Alexandria database"}, "ground_state": {"method": "r²SCAN", "program": "our DFT code", "energy_above_hull_meV_per_atom": 30, "magnetic_order": "none"}, "notes_on_the_results": {"notes": ["Within 1.5 eV of the Fermi level the density of states, per eV and atom and averaged over about 0.1 eV, is highest (0.58) at the lower end of that range. Within 1.5 eV of the Fermi level it is lowest (0.24) at +0.55 eV."]}, "run_times": {"this_property": ["Our DFT code, r²SCAN single point with density of states (14 atoms, 486 k-points, 2,890-point k-mesh for the density of states): 63 s on 16 vCPUs (AMD EPYC)."]}}